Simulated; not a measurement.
{"material": "amorphous Si₃N₄ on Si", "family": "amorphous insulators on silicon, germanium and other cubic channels", "design": {"channel": "Si", "host": "Si", "guest": null, "share": 0.2, "nitrogen": 1}, "what": "band alignment of amorphous Si₃N₄ and Si(001), as the mean of 10 stacks", "method": "A stack is periodic, with two abrupt interfaces on Si(001), and has no native oxide, interlayer, hydrogen or fixed charge. The insulator has just enough extra anions to take the electrons of the faces' cut bonds. The insulator was melted and quenched between the faces by the learned potential PET-MAD, with every mass set to 25 u, under restraints that keep the channel whole, its back bonds free of anions, the anions apart and the film unpolarised. Then r²SCAN relaxed it for up to about eight steps at one k-point, with the channel's inner planes held, and lined up the two sides by the potentials at their atoms. The insulator's edges are medians over 4 cells of the glass alone, which PET-MAD quenched and r²SCAN relaxed. They are from PBE0 with 1/ε∞ of exact exchange, in one snapshot of PET-MAD's zero-point and 300 K vibrations. The channel's edges are HSE06's at r²SCAN's lattice, with the valence edge raised as spin–orbit coupling raises r²SCAN's. The code is our DFT code, but for the channel's lattice and spin–orbit shift and the glass's ε∞, which are VASP's. The optical permittivity is from r²SCAN in VASP.", "check_against_measurements": {"summary": "This method failed its check, against internal photoemission from one group on 12 channels and photoemission from seven groups on silicon. Between channels, a change in the insulator's conduction edge over the channel's valence edge was 0.68 eV off (root mean square), where 0.5 was allowed and predicting no change gives 0.70. A change of insulator was 0.69 eV off for electrons, against 0.64, and 0.87 for holes, against 0.92. Without silica, both were about twice as far off as predicting no change. Against internal photoemission, the conduction edges of insulators other than silica lay 0.5 eV too low on silicon, on average, and 0.5 eV too high on germanium. Barriers for holes were 0.7 eV too high on average, and Al₂O₃'s and HfO₂'s on silicon 0.9 to 2.3 eV too high. Nine of the alloy channels weren't compared, SiGe among them. The channel's gap, which the barrier for electrons subtracts, is unchecked, as are the density, the permittivity and the bonds.", "properties": {}}, "caveats": ["The potential feels no long-range field, and it sets where the ions near the interface end up, and so the interface's dipole. Melting eight pairs again in r²SCAN moved their mean barriers by up to 0.7 eV, and the standard errors leave that out.", "A stack has a gap if r²SCAN gives it over 0.3 eV at its one k-point. The others are averaged in, and the mean is unsound if they are the majority.", "By our own rule, a cell is partly crystallised if its cations' strongest Bragg peak is over half a perfect crystal's. Glassy ones have 0.15 to 0.4 of it, and some lie between.", "The hybrid's gaps of these glasses can miss those of real films by about 2 eV either way. Silica's is 9.9 eV against a measured 8.9 (Afanas'ev and Stesmans, 2000)."], "percent_of_stacks_with_a_gap": 20.0, "channel_gap_ev": 1.117, "values": {"electron_barrier_ev": null, "hole_barrier_ev": null, "insulator_gap_ev": 4.655, "density_g_cm3": 2.773, "optical_permittivity": 3.871}, "standard_errors_of_sampling": {"electron_barrier_ev": 0.216, "hole_barrier_ev": 0.189, "insulator_gap_ev": 0.161, "density_g_cm3": 0.028, "optical_permittivity": 0.023}, "standard_deviation_between_stacks_ev": 0.536, "with_the_glass_edges_from": {"r2scan": {"electron_barrier_ev": null, "hole_barrier_ev": null}, "hse06": {"electron_barrier_ev": null, "hole_barrier_ev": null}, "dielectric_dependent_pbe0_at_rest": {"electron_barrier_ev": null, "hole_barrier_ev": null}}, "partly_crystallised_but_counted_with_the_rest": {"stacks": "0 of 10", "cells_of_the_glass": "0 of 4"}, "definitions": "The barrier for holes is the channel's valence edge less the insulator's, and that for electrons is the insulator's conduction edge less the channel's. By our own rule, the glass's valence edge passes over one filled level for every 20 anions, which in oxides usually puts it 0.2 to 0.7 eV under the highest, and with nitrogen can put it further. Its conduction edge passes over up to as many empty levels that are spread over fewer than ten atoms.", "notes_on_the_results": {"why_null": "Most of this design's stacks have no gap, so charge can cross their interfaces and pin the line-up. The mean barriers are left null, as are those of each stack with no gap."}, "run_times": ["r²SCAN and HSE06 on the channel's crystal in our DFT code (8 atoms): 26 s on 16 vCPUs (Intel Xeon).", "melt, quench and vibrations of the glass with PET-MAD, 6 runs (133 atoms): 1,193 to 2,616 s each on 4 vCPUs (AMD EPYC, Intel Xeon).", "r²SCAN relaxation of the glass in our DFT code, 4 runs (133 atoms): 79 to 290 s each on 16 vCPUs (AMD EPYC, Intel Xeon).", "levels of the glass in our DFT code, once with HSE06 and twice with dielectric-dependent PBE0, 4 runs (133 atoms): 159 to 554 s each on 16 vCPUs (AMD EPYC).", "r²SCAN relaxation of the glass in our DFT code, with no result, 2 runs: 426 to 489 s each on 16 vCPUs (AMD EPYC, Intel Xeon).", "melt and quench of the insulator on the channel with PET-MAD, 10 runs (255 atoms): 858 to 1,888 s each on 16 vCPUs (AMD EPYC, Intel Xeon).", "r²SCAN relaxation of the stack in our DFT code, 10 runs (255 atoms): 91 to 230 s each on 16 vCPUs (AMD EPYC, Intel Xeon)."]}